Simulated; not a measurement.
{"fragment": "OSiO", "formula": "SiO2", "face": "RuAl(100)", "about": "Part of a survey of atoms and small clusters of C, B, Si and P, some with N or O, which a precursor or co-reactant might leave in the thermal atomic layer deposition of RuAl on itself. The slab was cut from the crystal at rev-vdW-DF2's lattice (a = 2.993 Å), and is 8.8 Å thick, with its lowest 57% of atoms held and Al outermost. In rev-vdW-DF2 it had the lowest surface energy of 8 endings of 5 low-index faces that aren't polar, each in its smallest cell, at chemical potentials midway between those of the film's equilibria with its two neighbouring solids. In rev-vdW-DF2's tests of this slab with Cl, CO and an adatom, a finer k-mesh than the energies' moved an energy of adsorption by up to 0.02 eV (0.9%), a wider cell (where the site was the same) by 0.02 eV (0.9%), and more held layers by 0.02 eV (1.2%), where the percentages are of those energies' mean size.", "method": "Plane-wave PAW DFT. rev-vdW-DF2 made the structures and vibrations, from starts that learned potentials proposed, and r²SCAN+rVV10, optB88-vdW and RPBE are single points on those structures. optB88-vdW is close kin to rev-vdW-DF2, so their agreement shows little, and RPBE has no dispersion, so it binds large fragments too weakly. A star marks what is adsorbed. Each fragment is alone in its cell on a clean face, where a film that grows is crowded and rough. Energies are electronic, with no zero-point energy unless they say so. The slab is Al48Ru36, with its lowest 48 atoms held, in a cell of 1.07 nm² by 25 Å, with a dipole correction. Its k-mesh is 2×2 shifted for structures and 3×3 for energies, which are extrapolated from a Gaussian smearing of 0.2 eV. Each energy had a search for lower electronic states. rev-vdW-DF2's also tested for a magnet, and the other methods have spin only where it found one. Free molecules and solids were relaxed in rev-vdW-DF2 too, in cells and meshes of their own, and each method has one cutoff for them and the slab. Atoms count as bonded within 1.22 times the sum of their covalent radii plus 0.1 Å, and hollows of different stacking aren't told apart. Wavenumbers are with the slab held still, so by the reduced mass the stretch of a bond to one of its atoms is too low, by up to about half where that atom is much the lighter.", "search": "The learned potential PET-MAD relaxed 112 starts, which were made by docking it at random sites. It then tried 64 changes to the lowest. Another learned potential relaxed 144 more starts. DFT relaxed 5 of the proposed structures.", "known_errors": ["Against 9 binding energies of H, O and small molecules on Ru, Rh and Ir, derived from measurements, the mean absolute error was 0.33 eV (29% of the mean size) in rev-vdW-DF2, 0.49 (43%) in r²SCAN+rVV10, 0.33 (29%) in optB88-vdW and 0.29 (25%) in RPBE. In rev-vdW-DF2, all of them were too strong. RPBE's error is mostly that of NH₃ and two alkanes, which it binds too weakly or not at all. In rev-vdW-DF2, 7 differences between them of over 0.2 eV (0.61 on average) were 25% off, and 100% had the right sign. So rev-vdW-DF2 missed our pass mark (0.2 eV and 25%, with differences under 50% off and 85% right in sign). Trends between faces are barely tested. No measured case had a halogen, a precursor or a large ligand, or was on Mo or a compound.", "No measured case had B, Si, P, a bare cluster or a C–C scission, and the error in an energy of formation grows with each atom.", "A random 75 early fragments were searched again, about three times as hard and from another seed. In rev-vdW-DF2 that found a state over 0.1 eV lower (3% of a mean formation energy) in 6 of them, by at most 0.8 eV. The larger ones among them had had about 50 to 65 starts on PET-MAD, where later ones have 112."], "formation_energy_eV": {"reaction": "2 H2O(g) + SiH4(g) → OSiO* + 4 H2(g)", "rev-vdW-DF2": -3.22, "r²SCAN+rVV10": -2.95, "optB88-vdW": -3.55, "RPBE": -2.46, "range": "1.09 eV, 36% of their mean size (0.60 eV without RPBE)", "signs": "agree"}, "in_rev-vdW-DF2": {"bonded": "O to 1 Al (×2)", "bonds_to_the_slab_Å": {"O1–Al(s)": [1.77], "O3–Al(s)": [1.77]}, "own_bonds_Å": {"O1–Si2": 1.66, "Si2–O3": 1.66}, "bader_charge_e": -1.74, "bader_charges_e": {"O1": -1.67, "Si2": 1.6, "O3": -1.67}, "work_function_eV": {"clean": 3.36, "with_it": 4.58}, "largest_move_of_a_slab_atom_Å": 0.25, "poses_and_their_eV_above_it_on_the_structures_mesh": [["O to 1 Al (×2)", 0.0], ["O to 2 Al; Si to 3 Al; O to 1 Al", 0.04], ["O to 1 Al; Si to 3 Al; O to 2 Al", 0.04], ["O to 1 Al (×2); Si to 4 Al and 1 Ru", 0.05]], "structure_Å": "O1 0.00 0.00 2.01; Si2 -0.73 -1.10 3.00; O3 -1.47 -2.20 2.01; Al(s) 0.10 0.14 0.25; Al(s) -1.56 -2.34 0.25"}, "run_times": ["a search for a fragment's poses with the learned potential PET-MAD (87 atoms): 472 s on 16 vCPUs (Intel Xeon).", "relaxations with a learned potential, and not DFT (87 atoms): 17 s on one shared H100.", "rev-vdW-DF2 relaxation of a slab, 6 runs (84 to 87 atoms): 28 to 436 s each on 16 vCPUs (AMD EPYC, Intel Xeon).", "rev-vdW-DF2 single point on a slab, with a search for lower electronic states, 4 runs (84 to 87 atoms): 19 to 250 s each on 16 vCPUs (AMD EPYC).", "r²SCAN+rVV10 single point on a slab, with a search for lower electronic states, 2 runs (84 to 87 atoms): 89 to 127 s each on 16 vCPUs (AMD EPYC).", "optB88-vdW single point on a slab, with a search for lower electronic states, 2 runs (84 to 87 atoms): 35 to 42 s each on 16 vCPUs (AMD EPYC).", "RPBE single point on a slab, with a search for lower electronic states, 2 runs (84 to 87 atoms): 21 to 111 s each on 16 vCPUs (AMD EPYC, Intel Xeon).", "rev-vdW-DF2 force constants of an adsorbate by finite differences in the DFT code (87 atoms): 245 s on 16 vCPUs (AMD EPYC)."]}